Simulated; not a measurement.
{"formula": "LiTaO3", "space_group": "R3c", "property": "point defect", "of": {"defect": "interstitial O"}, "method": {"name": "r²SCAN supercell at one k-point, searched from several starting structures in PBEsol, relaxed in VASP, given its energies by single points in our DFT code, corrected for its size, and set against HSE06's band edges, with VASP's changes of energy in a larger supercell of 190 atoms", "program": "VASP 6.6.1 for the supercells' structures, with our DFT code for their energies, our DFT code for the band edges and the permittivity, and pydefect 0.10.1 for the correction", "known_error": "This sort of defect wasn't checked systematically, but donors' levels deeper than 0.1 eV were 0.4 eV from measured ones on average, and anion vacancies' 0.6 eV; formation energies were 0.5 eV off for Schottky and Frenkel pairs, nearly all in halides, and a like calculation of neutral oxygen vacancies was 0.8 eV off; those tests had no larger supercell. All those tests but the oxygen vacancies' had VASP's energies for the supercells, and not our DFT code's. The cells weren't relaxed again in our DFT code, which would usually change the energies only slightly."}, "notes": ["Charges from +4 to −2 were calculated, in a supercell of 80 atoms whose images lie 10.3 Å apart. There, at one mean-value k-point, away from Γ, VASP relaxed 35 defect structures with PBEsol, and then, with r²SCAN, the best at each charge that the defect held. A relaxation stops, often at its first step in the second functional, once it is predicted to gain under 4 meV more in the first or 8 meV in the second, and that gain is counted. One that runs out of steps may have up to 50 meV left. The size correction (after Kumagai and Oba) uses a static permittivity of 33 to 39 by axis.", "The remaining notes are on the crystal's structure and ground state.", "In a wide-gap oxide of Ti, V, Nb, Ta, Mo or W, the gap in r²SCAN is typically 0 to 15% below the measured edge of absorption, by our tests.", "With spin–orbit coupling a gap in r²SCAN is usually too narrow, so it needn't be nearer the real one than the gap without."], "caution": "Some of these results are doubtful; see the notes after them.", "structure": {"cell": {"a": 5.136, "c": 13.8}, "sites": [["Li", "6a", 0, 0, 0], ["Ta", "6a", 0, 0, 0.2168], ["O", "18b", 0.0471, 0.3437, 0.2856]], "relaxed_in": "r²SCAN", "starting_structure": "a measured one from the Crystallography Open Database"}, "values": {"host_band_gap_eV": 5.38, "stable_charges": [4, 3, 2, 1, 0, -2], "transition_levels": [{"charges": "+4/+3", "above_valence_band_eV": 0.35, "below_conduction_band_eV": 5.04}, {"charges": "+3/+2", "above_valence_band_eV": 0.86, "below_conduction_band_eV": 4.52}, {"charges": "+2/+1", "above_valence_band_eV": 1.39, "below_conduction_band_eV": 3.99}, {"charges": "+1/0", "above_valence_band_eV": 1.58, "below_conduction_band_eV": 3.81}, {"charges": "0/-2", "above_valence_band_eV": 2.83, "below_conduction_band_eV": 2.56}], "formation_energy_with_fermi_level_at_valence_band_top_eV": {"+4": -1.24, "+3": -0.9, "+2": -0.04, "+1": 1.36, "0": 2.93, "-2": 8.58}, "formation_energy_with_fermi_level_in_mid_gap_eV": 2.93, "growth_for_these_energies": {"favours_the_defect": "most", "chemical_potentials_from_elements_at_0_K_eV": {"O": -1.1}, "in_equilibrium_with": ["O₂ gas at 1000 K and 1 bar"]}, "opposite_growth": {"chemical_potentials_from_elements_at_0_K_eV": {"O": -4.39}, "in_equilibrium_with": ["solid LiTaO₂ (structure by analogy)"], "adds_to_formation_energy_eV": 3.29}, "unpaired_electrons": {"+4": 0, "+3": 1, "+2": 0, "+1": 1, "0": 0, "-2": 0}}, "ground_state": {"method": "r²SCAN", "program": "our DFT code", "energy_above_hull_meV_per_atom": 0, "magnetic_order": "none"}, "notes_on_the_results": {"notes": ["Aligned by the mean electrostatic potential, HSE06's valence-band top lies 0.73 eV below r²SCAN's, and its conduction-band bottom 0.31 eV above r²SCAN's, whose gap is 4.35 eV with the supercell's settings. These values leave out spin–orbit coupling, which narrows the ground state's gap by 0.13 eV. Unless it is said below, a deep level stays put while those edges move, so its depth changes by that edge's shift.", "The formation energies and levels are from single points in our DFT code with r²SCAN, at the same k-point, on the structures that VASP relaxed: the perfect cell's and the defect's at charges of +4, +3, +2, +1, 0, −1 and −2, and also as the trapped hole distorts it. The elements' energies are our DFT code's too, as the chemical potentials are. The structures, the spins, the orbitals that decide which states count, the changes in the larger supercell and the relaxation that follows a capture are VASP's. So are r²SCAN's own gap and band edges above, and the energy by which the perfect crystal traps a carrier, which therefore compares only roughly with the energies here.", "With r²SCAN, VASP also relaxed the states that are stable or nearly so in a larger supercell, of 190 atoms whose images lie 13.7 Å apart, and corrected them likewise. That changed their energies by +0.21 eV at +4, +0.06 eV at +3, +0.01 eV at +2, −0.11 eV at +1, −0.06 eV at 0, 0.00 eV at −1, −0.02 eV at −1 with the hole trapped and +0.03 eV at −2. The results include those changes, while the structures, the relaxation that follows a capture and any other state's energy are the first cell's. Counting from the valence-band top, the first cell alone gave (+4/+3) at 0.51 eV; (+3/+2) at 0.91 eV; (+2/+1) at 1.50 eV; (+1/0) at 1.53 eV; (0/−2) at 2.78 eV. A still larger cell might move (+4/+3) and (+2/+1) by up to as much again, either way.", "The level (0/−2) takes more than one electron at once (negative U), and there the charge −1 lies 0.29 eV higher with its hole self-trapped (and its self-interaction taken out).", "At a charge of −2, it has 2 Li at 1.94 to 2.10 Å, 2 Ta at 2.01 Å and 3 O at 2.23 to 2.31 Å, and one O atom has moved 0.8 Å away from it. At a charge of 0, it has 1 O at 1.48 Å. At a charge of +1, with one unpaired electron and 80% of the atoms' spin on two O, it has 1 O at 1.35 Å. At a charge of +2, it has 2 O at 1.42 to 1.50 Å. At a charge of +3, with one unpaired electron and 51% of the atoms' spin on two O, it has 2 O at 1.40 to 1.46 Å.", "From its element at 0 K, whatever else that would form, it costs 1.10 eV less.", "The following capture's numbers are only for information, and aren't settled, since one of its two states is never stable. At a charge of −1 the defect can capture an electron from the conduction-band bottom, which frees 2.85 eV. The atoms then move, by 3.1 amu^½ Å in mass-weighted distance, and give 1.58 eV to phonons, so the emission peaks at 1.27 eV. Of that relaxation, 0.49 eV is the correction for the cell's size, mostly for the ions' polarisation beyond it. The motion and its forces are only those within the cell. By the forces that set off that motion, the phonons' mean energy is 70 meV, and so the Huang–Rhys factor is 22. That makes the band 0.79 eV wide at half its height in the cold, and 0.84 eV at 300 K. The two states' parabolas cross 0.25 eV up, which is the classical barrier to capture without light. Any error in HSE06's gap passes into these energies. This capture is at the level (−1/−2), 2.54 eV above the valence-band top and 2.85 eV below the conduction-band bottom. That isn't among the levels above, since the state at a charge of −1 misses being stable by 0.29 eV where it comes nearest. In that state the hole traps itself. It is shared by two O, which close from 2.23 to 2.00 Å and hold 40% of its orbital each.", "With the Fermi level at the valence-band top, the formation energy is 6.05 eV at a charge of −1. By these runs that charge is never stable.", "O₂ is taken as no richer than at 1000 K and 1 bar, and all else is at 0 K. With the Fermi level less than 0.31 eV above the valence-band top, or less than 1.09 eV below the conduction-band bottom, its energy is below zero, so it would form until it had pushed the Fermi level back.", "The level (+4/+3) lies inside r²SCAN's own valence band, and would leave the gap if it moved with that edge to HSE06's. By this method, the last hole at a charge of +4 and +3 is bound hardly more deeply, if at all, than one that traps itself in the perfect crystal, which gains 0.79 eV with its self-interaction avoided. So it may belong or pass to the host, and those charges may not be stable. The charge +1 is stable by only 0.09 eV, which is within this method's error, so it may not be stable at all. Its structure at a charge of +4 isn't described here, and may differ by bonds that are broken or made. Each charge's spin was chosen in PBEsol, at a k-point that splits degenerate levels, so a higher one may be the true one. Only its likeliest places were calculated, so a lower one may have been missed. Only the nearest neighbours are listed, so longer bonds may be left out. In such a compound of Ta, HSE06's gap may be too wide as well as too narrow, and the levels' depths err with it. The edges' error also passes into the formation energies of charged states, and of those with a shallow or localised carrier.", "The remaining notes are on the crystal's structure and ground state.", "Learned potentials relaxed some other structures of this formula and put them higher, and DFT didn't calculate them, so one may still be lower."]}, "run_times": {"this_property": ["Our DFT code, r²SCAN single point, 10 runs: from 4 s (10 atoms, 108 k-points) to 45 s (81 atoms, 1 k-point, spin-polarised, charged cell) on 4 vCPUs (Intel Xeon), summing to 4.5 min.", "Our DFT code, HSE06 single point with band energies (10 atoms, 4×4×4 k-mesh, bands at 3 k-points): 14 s on 16 vCPUs (Intel Xeon).", "Our DFT code, r²SCAN single point with band energies, 2 runs (10 atoms, 6×6×6 k-mesh): 6 s (bands at 4 k-points) and 9 s (bands at 18 k-points) on 4 vCPUs.", "Our DFT code, r²SCAN DFPT Γ-point phonons, permittivity and Born charges with their ground state (10 atoms, 108 k-points, 108-point k-mesh for the density and further k-points of its own for the field's response): 42 s on 4 vCPUs (Intel Xeon Platinum 8259CL).", "pydefect, finite-size charge corrections, 49 runs: 1 to 4 s each on 4 vCPUs, summing to 1.8 min.", "Its runs, timed or not, include those on the perfect crystal, and any on an element, but not those behind its hull of competing phases."]}}